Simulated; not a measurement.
{"formula": "Y2ZrIr4Ga3", "space_group": "P-4m2", "property": "Bader charges", "method": {"name": "r²SCAN, with Bader's analysis of the density", "program": "our DFT code", "known_error": "In our tests on over 100 crystals, our DFT code's and VASP's mean charges of an element differed by 0.01 e in the median, and by about 0.3 e at most, in perchlorates, where our DFT code's match a calculation with all the electrons."}, "notes": ["Sites are numbered by element in the order of the structure's list, and are given only where an element's atoms differ by 0.05 e or more.", "A Bader charge is not an oxidation state: in a salt it's usually smaller, and in an alloy it also counts how the atoms share the space.", "Our own script averages the atoms' charges, and gives any maximum of the density on a bond between two like atoms of a non-metal or metalloid to those atoms.", "Electrons between the atoms, as in an electride, count as an atom's unless the density has a maximum there.", "The values leave out spin–orbit coupling."], "values": {"mean_charges_e": {"Y": 1.84, "Zr": 1.62, "Ir": -1.52, "Ga": 0.26}, "charges_of_unlike_sites_e": {"Ir1": -1.11, "Ir2": -1.12, "Ir3": -1.92, "Ga1": 0.21, "Ga2": 0.29}, "mean_basin_volumes_Å3": {"Y": 15.5, "Zr": 14.2, "Ir": 25.1, "Ga": 14.2}}, "structure": {"cell": {"a": 4.154, "c": 10.898}, "sites": [["Y", "2g", 0, 0.5, 0.2806], ["Zr", "1a", 0, 0, 0], ["Ir", "1c", 0.5, 0.5, 0.5], ["Ir", "1d", 0, 0, 0.5], ["Ir", "2g", 0, 0.5, 0.8509], ["Ga", "1b", 0.5, 0.5, 0], ["Ga", "2g", 0, 0.5, 0.6232]], "relaxed_in": "r²SCAN", "starting_structure": "a calculated one from the Alexandria database"}, "ground_state": {"method": "r²SCAN", "program": "our DFT code", "energy_above_hull_meV_per_atom": 65, "magnetic_order": "none"}, "run_times": {"this_property": ["Our DFT code, r²SCAN single point with Bader charges (10 atoms, 432 k-points): 61 s on 4 vCPUs (Intel Xeon)."]}}